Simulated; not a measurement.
{"material": "amorphous SiO₂/largely crystalline HfO₂ with an oxide layer of 50% Ca and 50% Dy", "family": "dipole layers between amorphous silica and largely crystalline hafnia", "design": {"dopant": "Ca", "codopant": "Dy", "share": 50}, "added_cations_1e14_per_cm2": {"Ca": 3.63, "Dy": 3.63}, "method": "Learned potentials made this structure. NEP89 quenched the two films, and PET-MAD relaxed them, and then, with every mass set to 25 u, melted the middle of the stack at 5000 K, held it at 3200 K for 4.5 ps, cooled it to 1400 K in 9 ps and then to 100 K, and relaxed it. r²SCAN in our DFT code at 500 eV (PAW, Γ point, dipole correction) then relaxed it for up to 12 steps, towards 0.12 eV/Å. Atoms tagged 0 stayed where the potentials put them, and those tagged 2 moved as one body. The undoped stacks' and crystalline oxides' values were calculated beforehand in our DFT code, with the same PAW files. A threshold shift is the vacuum step of a blank, which is the same stack with a layer of HfO₂, less this stack's. The learned potential is poor for open 4f shells, so it melted Y in place of Dy, and only the DFT relaxation tells the two apart. There Dy is trivalent, with its 4f electrons held in the core, so their levels are left out of the gap.", "check_against_measurements": "This method missed its check: for six elements, differences between mean shifts were 0.32 V off, where 0.25 was allowed and predicting no change gives 0.44. That supports a large change's direction, and not its size. The other quantities are unchecked. No measured shift was compared for Ca. Measured with Dy alone, in other stacks: about −0.25 V from a 1 nm cap, of which an unknown share reached the interface (Van Elshocht et al., Journal of Vacuum Science and Technology B 27, 209, 2009).", "limits": "There is no silicon channel, gate metal or fixed charge, and the layer was put at the interface by hand. The potentials have no explicit long-range electrostatics. PET-MAD's energies favour large dipoles more than r²SCAN's do, so it probably exaggerates differences between layers. The slab's free faces can set its gap. The melt's height is fixed by an assumed volume for each oxide, which the added thickness mostly repeats.", "note": "This is one small glass. Its step scatters from glass to glass by 0.6 to 1.2 V, depending on the layer, so only the mean of many is a prediction. A state's shares are as our DFT code divides it among the atoms, and another division would give other shares.", "caution": "Some of these results are doubtful; see the notes after them.", "zero_of_the_shifts": "The blank only adds HfO₂ to HfO₂, which should shift nothing, yet its vacuum step lies 0.26 ± 0.05 V from that of the stack with no layer, for an unknown cause. So the zero of these shifts is unsure by about that much, and those from the blank were mostly more negative than the measured ones.", "threshold_shift_of_all_cells_V": {"mean": -0.68, "standard_error": 0.082, "cells": 128, "mean_from_the_stack_with_no_layer": -0.415}, "r2SCAN": {"vacuum_step_hafnia_less_silica_eV": -1.519, "slab_gap_eV": 3.547, "highest_filled_state_shares": {"O": 0.94, "Si": 0.04, "Hf": 0.0, "Ca": 0.02, "Dy": 0.0}, "lowest_empty_state_shares": {"O": 0.4, "Si": 0.0, "Hf": 0.59, "Ca": 0.0, "Dy": 0.0}, "threshold_shift_V": -0.161, "largest_force_left_eV_per_angstrom": 0.104, "dopants": {"Ca": {"effective_coordination_number": 4.88, "oxygen_bond_angstrom": 2.359, "share_of_its_oxygens_on_Si": 0.47, "share_of_its_oxygens_on_Hf": 0.58}, "Dy": {"effective_coordination_number": 4.73, "oxygen_bond_angstrom": 2.229, "share_of_its_oxygens_on_Si": 0.29, "share_of_its_oxygens_on_Hf": 0.65}}, "Si_O_Si_bridges": 42, "oxygens_on_one_Si": 11, "O_O_bonds": 0}, "structure_from_the_learned_potentials": {"cell_angstrom": [10.5, 10.5, 29.0], "elements": "O O Si O O Si O Si Si O O O Si O O O O O O O O O O Si O O O O O Si Si O Si Si O O O O Si O O O O Si Si O Si Si Si O O Si Si O Si O O O Si O O O Si O Si O O Si O O O Si O O Hf O O O Hf O Hf O O O O O O Hf O O Hf O O O O O Hf O Hf O Hf O Hf O Hf Hf O Hf Hf Hf O Hf O O Hf O O Hf O Hf O Hf O O O O O O O O Hf Hf O Hf O O O O Hf O Hf O O O O Ca Dy O Dy O Ca O O Dy O O O Ca O Dy O Ca", "tags": "101110010000011110111100011001100101111000100010100000101101001000011010121221211211122112111121122211222212222121212122112212211112111222211212111111111111111111", "positions_angstrom": [[6.98, 7.898, 11.615], [4.267, 9.809, 8.75], [2.697, 2.773, 10.5], [10.386, 4.2, 15.039], [1.938, 2.662, 11.914], [1.011, 0.326, 6.703], [6.202, 9.382, 6.829], [8.934, 2.766, 10.533], [4.406, 6.244, 7.171], [1.91, 1.123, 5.601], [3.037, 5.492, 7.562], [6.726, 3.792, 5.142], [10.164, 8.204, 6.59], [0.974, 6.418, 10.171], [9.09, 1.603, 11.626], [3.215, 9.955, 12.836], [8.168, 2.561, 14.225], [7.624, 4.59, 7.56], [2.257, 9.326, 10.381], [9.563, 4.068, 11.007], [5.251, 5.416, 11.347], [2.796, 1.294, 9.858], [8.337, 10.475, 7.82], [10.288, 6.881, 9.131], [7.386, 8.302, 8.868], [2.102, 3.811, 9.372], [8.293, 9.888, 10.609], [5.408, 3.419, 7.423], [9.9, 5.67, 8.125], [2.745, 8.811, 11.834], [8.384, 0.135, 12.019], [10.489, 1.35, 7.408], [3.357, 1.663, 6.128], [1.288, 6.348, 11.77], [8.288, 2.269, 6.488], [0.359, 5.612, 12.916], [2.706, 5.553, 11.881], [4.272, 3.03, 10.918], [7.905, 8.278, 10.41], [9.252, 4.658, 5.638], [2.946, 2.609, 7.409], [0.332, 9.541, 5.977], [4.602, 6.352, 13.687], [2.288, 4.052, 7.737], [7.985, 3.82, 6.17], [8.599, 2.178, 9.124], [6.796, 2.114, 13.492], [4.647, 9.438, 7.209], [2.808, 10.324, 9.252], [0.233, 6.815, 5.955], [1.908, 10.267, 7.927], [6.268, 4.406, 8.413], [8.918, 1.454, 7.726], [4.84, 5.424, 5.806], [5.603, 3.876, 11.172], [10.433, 8.205, 8.204], [1.506, 7.868, 12.366], [4.035, 7.803, 11.63], [7.622, 9.087, 7.483], [9.181, 7.268, 10.26], [4.16, 0.255, 6.356], [5.475, 5.844, 8.38], [0.36, 5.69, 14.585], [4.175, 7.852, 6.962], [10.364, 5.351, 6.593], [8.543, 8.26, 6.43], [1.026, 4.237, 6.736], [4.141, 6.254, 12.175], [1.747, 6.201, 15.198], [4.233, 2.712, 5.212], [6.58, 3.79, 9.862], [5.255, 3.833, 5.827], [10.179, 10.002, 18.016], [6.67, 0.862, 23.798], [6.902, 2.577, 19.326], [6.673, 4.361, 23.808], [1.418, 0.86, 23.799], [8.064, 8.404, 19.783], [2.714, 9.602, 23.43], [0.161, 7.93, 20.253], [7.49, 6.34, 19.699], [9.44, 2.609, 22.039], [6.305, 9.844, 17.799], [7.882, 4.572, 16.27], [3.798, 8.97, 17.126], [9.111, 7.861, 23.851], [6.718, 6.108, 21.846], [0.504, 6.146, 19.483], [5.186, 4.134, 20.199], [6.714, 9.611, 21.841], [2.482, 7.552, 16.552], [0.037, 0.982, 20.265], [1.317, 9.091, 15.885], [5.505, 7.755, 20.157], [6.719, 2.618, 21.844], [4.281, 6.494, 16.694], [3.878, 2.571, 19.661], [1.466, 6.106, 21.846], [2.716, 2.605, 23.432], [6.67, 7.862, 23.8], [6.348, 9.58, 19.79], [7.983, 0.487, 19.483], [7.966, 9.608, 23.425], [4.186, 9.604, 22.039], [0.052, 0.859, 22.325], [7.967, 2.607, 23.429], [9.247, 9.836, 13.051], [7.967, 6.108, 23.431], [2.715, 6.103, 23.434], [0.052, 7.858, 22.325], [3.86, 7.855, 23.856], [9.025, 2.939, 16.053], [3.864, 4.354, 23.858], [6.681, 6.956, 15.334], [5.3, 7.856, 22.329], [1.009, 1.456, 14.408], [4.189, 6.106, 22.046], [8.342, 10.486, 17.335], [1.418, 7.855, 23.801], [0.055, 4.359, 22.329], [9.723, 6.779, 15.063], [9.718, 9.684, 19.852], [9.111, 0.856, 23.85], [9.438, 9.61, 22.033], [1.95, 6.699, 18.289], [3.859, 0.85, 23.852], [1.469, 2.615, 21.845], [2.521, 4.023, 19.37], [9.294, 6.318, 18.461], [2.404, 1.476, 18.814], [5.596, 8.195, 16.632], [5.306, 4.358, 22.333], [5.664, 9.605, 15.235], [0.846, 2.648, 19.368], [5.369, 0.943, 20.202], [4.191, 2.608, 22.045], [1.465, 9.606, 21.842], [9.114, 4.356, 23.852], [5.3, 0.856, 22.326], [7.702, 4.336, 19.468], [8.248, 6.521, 16.503], [1.422, 4.358, 23.807], [8.361, 8.672, 16.433], [9.439, 6.108, 22.042], [0.031, 2.616, 17.554], [10.48, 3.014, 13.018], [1.288, 0.791, 16.53], [7.618, 1.995, 17.383], [5.153, 0.935, 16.374], [3.231, 1.324, 15.808], [5.796, 8.45, 13.304], [6.964, 0.659, 12.709], [9.37, 0.728, 15.836], [9.924, 9.087, 14.856], [6.674, 6.744, 17.975], [5.19, 2.538, 18.153], [6.528, 3.261, 12.336], [5.459, 5.107, 15.277], [0.015, 4.346, 20.199], [2.938, 1.429, 13.632], [5.498, 2.142, 14.46], [4.049, 5.886, 19.084]]}, "structure_after_r2SCAN": {"cell_angstrom": [10.5, 10.5, 29.0], "elements": "O O Si O O Si O Si Si O O O Si O O O O O O O O O O Si O O O O O Si Si O Si Si O O O O Si O O O O Si Si O Si Si Si O O Si Si O Si O O O Si O O O Si O Si O O Si O O O Si O O Hf O O O Hf O Hf O O O O O O Hf O O Hf O O O O O Hf O Hf O Hf O Hf O Hf Hf O Hf Hf Hf O Hf O O Hf O O Hf O Hf O Hf O O O O O O O O Hf Hf O Hf O O O O Hf O Hf O O O O Ca Dy O Dy O Ca O O Dy O O O Ca O Dy O Ca", "tags": "101110010000011110111100011001100101111000100010100000101101001000011010121221211211122112111121122211222212222121212122112212211112111222211212111111111111111111", "positions_angstrom": [[6.995, 7.955, 11.619], [4.267, 9.809, 8.75], [2.679, 2.8, 10.49], [10.368, 4.366, 15.06], [1.884, 2.707, 11.882], [1.011, 0.326, 6.703], [6.202, 9.382, 6.829], [8.939, 2.834, 10.499], [4.406, 6.244, 7.171], [1.91, 1.123, 5.601], [3.037, 5.492, 7.562], [6.726, 3.792, 5.142], [10.164, 8.204, 6.59], [0.987, 6.445, 10.168], [9.095, 1.692, 11.61], [3.179, 10.018, 12.854], [8.158, 2.705, 14.192], [7.624, 4.59, 7.56], [2.25, 9.378, 10.384], [9.534, 4.159, 10.95], [5.242, 5.484, 11.322], [2.826, 1.326, 9.844], [8.337, 10.475, 7.82], [10.288, 6.881, 9.131], [7.386, 8.302, 8.868], [2.076, 3.823, 9.36], [8.299, 9.935, 10.599], [5.408, 3.419, 7.423], [9.9, 5.67, 8.125], [2.735, 8.875, 11.839], [8.406, 0.216, 11.993], [10.489, 1.35, 7.408], [3.357, 1.663, 6.128], [1.288, 6.414, 11.769], [8.288, 2.269, 6.488], [0.349, 5.706, 12.925], [2.708, 5.627, 11.904], [4.236, 3.102, 10.922], [7.922, 8.319, 10.409], [9.252, 4.658, 5.638], [2.946, 2.609, 7.409], [0.332, 9.541, 5.977], [4.624, 6.422, 13.68], [2.288, 4.052, 7.737], [7.985, 3.82, 6.17], [8.599, 2.178, 9.124], [6.787, 2.192, 13.493], [4.647, 9.438, 7.209], [2.816, 10.352, 9.246], [0.233, 6.815, 5.955], [1.908, 10.267, 7.927], [6.268, 4.406, 8.413], [8.918, 1.454, 7.726], [4.84, 5.424, 5.806], [5.575, 3.938, 11.166], [10.433, 8.205, 8.204], [1.498, 7.933, 12.356], [4.034, 7.878, 11.637], [7.622, 9.087, 7.483], [9.191, 7.298, 10.262], [4.16, 0.255, 6.356], [5.475, 5.844, 8.38], [0.355, 5.846, 14.589], [4.175, 7.852, 6.962], [10.364, 5.351, 6.593], [8.543, 8.26, 6.43], [1.026, 4.237, 6.736], [4.151, 6.324, 12.172], [1.743, 6.372, 15.196], [4.233, 2.712, 5.212], [6.564, 3.8, 9.867], [5.255, 3.833, 5.827], [10.14, 10.206, 17.983], [6.664, 1.11, 23.772], [6.874, 2.783, 19.264], [6.667, 4.61, 23.782], [1.413, 1.108, 23.772], [8.045, 8.627, 19.763], [2.709, 9.851, 23.403], [0.15, 8.158, 20.228], [7.531, 6.534, 19.684], [9.434, 2.858, 22.013], [6.261, 10.039, 17.793], [7.847, 4.739, 16.252], [3.837, 9.243, 16.935], [9.106, 8.11, 23.824], [6.712, 6.357, 21.82], [0.558, 6.384, 19.468], [5.168, 4.382, 20.161], [6.709, 9.86, 21.815], [2.501, 7.777, 16.493], [0.018, 1.225, 20.234], [1.271, 9.28, 15.88], [5.458, 8.008, 20.136], [6.713, 2.867, 21.818], [4.297, 6.718, 16.696], [3.859, 2.833, 19.623], [1.461, 6.354, 21.82], [2.711, 2.854, 23.406], [6.665, 8.111, 23.773], [6.325, 9.805, 19.778], [7.961, 0.693, 19.459], [7.96, 9.857, 23.398], [4.181, 9.853, 22.013], [0.047, 1.108, 22.298], [7.962, 2.856, 23.402], [9.303, 9.93, 13.01], [7.961, 6.357, 23.405], [2.71, 6.352, 23.408], [0.046, 8.107, 22.299], [3.854, 8.104, 23.83], [8.983, 3.102, 16.027], [3.859, 4.602, 23.832], [6.694, 7.096, 15.328], [5.295, 8.104, 22.302], [0.93, 1.602, 14.384], [4.184, 6.355, 22.019], [8.292, 10.668, 17.315], [1.413, 8.104, 23.775], [0.05, 4.608, 22.303], [9.721, 6.943, 15.071], [9.699, 9.916, 19.825], [9.106, 1.105, 23.824], [9.432, 9.858, 22.007], [1.971, 7.0, 18.26], [3.854, 1.099, 23.826], [1.464, 2.864, 21.819], [2.496, 4.294, 19.316], [9.318, 6.518, 18.457], [2.39, 1.734, 18.781], [5.652, 8.384, 16.591], [5.3, 4.607, 22.306], [5.772, 9.771, 15.187], [0.826, 2.88, 19.326], [5.364, 1.196, 20.174], [4.186, 2.857, 22.019], [1.459, 9.855, 21.816], [9.109, 4.605, 23.826], [5.295, 1.105, 22.3], [7.696, 4.528, 19.453], [8.261, 6.672, 16.508], [1.416, 4.607, 23.781], [8.292, 8.826, 16.459], [9.434, 6.357, 22.016], [-0.013, 2.791, 17.529], [10.435, 3.172, 13.0], [1.223, 0.982, 16.506], [7.589, 2.186, 17.357], [5.054, 1.034, 16.359], [3.155, 1.506, 15.756], [5.806, 8.55, 13.282], [6.996, 0.743, 12.704], [9.315, 0.879, 15.808], [9.864, 9.257, 14.882], [6.68, 6.915, 17.984], [5.15, 2.758, 18.099], [6.471, 3.322, 12.343], [5.479, 5.25, 15.326], [0.022, 4.588, 20.176], [2.854, 1.508, 13.596], [5.51, 2.204, 14.481], [4.078, 6.149, 19.046]]}, "notes_on_the_results": {"known_limit": "Where our DFT code holds a lanthanide's 4f shell in the core, it uses pslibrary's PAW files with an added f projector. That projector was set by agreement with VASP, so a repeat in VASP isn't wholly independent. "}, "run_times": ["melt and quench of 2 cells with the learned potential PET-MAD, 64 runs (162 atoms): 2,986 to 5,353 s each on 4 vCPUs (AMD EPYC, Intel Xeon).", "r²SCAN relaxation in our DFT code, 128 runs (162 atoms): 137 to 1,012 s each on 16 vCPUs (AMD EPYC, Intel Xeon).", "HSE06 single point in our DFT code, 4 runs (162 atoms): 480 to 729 s each on 16 vCPUs (AMD EPYC)."]}